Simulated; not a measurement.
{"title": "GeCl₄(g) → GeCl₃* + Cl*, at neighbouring atoms of two dimers in one row (bare Si and bare Ge) on otherwise H-covered Si(001)-2×1", "sort": "dissociative adsorption", "process": "epitaxy on Si from the vapour, or its doping, pretreatment or contamination", "equation": "GeCl₄(g) → GeCl₃* + Cl*", "surface": "H-covered Si(001)-2×1: rows of dimers, eight to a cell. Each dangling bond bears H, except at the reacting site. The site is neighbouring atoms of two dimers in one row (Si and Ge), which are bare. What it costs to uncover a site isn't counted. In the equation, * marks a group on the surface.", "molecules": ["germanium tetrachloride"], "series": [{"series": "dissociative adsorption, as the reaction changes (crystal: Si; face: (001)-2×1; cover of the other sites: H; at neighbouring atoms of two dimers in one row (bare Si and bare Ge))", "what_changes": "the reaction", "here": "GeCl₄(g) → GeCl₃* + Cl*"}, {"series": "dissociative adsorption, as the site changes (reaction: GeCl₄(g) → GeCl₃* + Cl*; crystal: Si; face: (001)-2×1; cover of the other sites: H; site's atoms: Si and Ge)", "what_changes": "the site", "here": "at neighbouring atoms of two dimers in one row (bare Si and bare Ge)"}, {"series": "dissociative adsorption, as the site's atoms change (reaction: GeCl₄(g) → GeCl₃* + Cl*; crystal: Si; face: (001)-2×1; cover of the other sites: H; site: neighbouring atoms of two dimers in one row)", "what_changes": "the site's atoms", "here": "at neighbouring atoms of two dimers in one row (bare Si and bare Ge)"}], "method": {"slab": "The slab has 7 atomic layers, and was built at the bulk's r²SCAN+rVV10 lattice constants. Its lowest two layers are held, as is the underside's ending of H. The top's reconstruction and cover were chosen, and weren't tested against others. For this record DFT relaxed all but the 64 held atoms of the slab's 158 (GeSi₁₁₁H₄₆), in a periodic cell of 15.37 by 15.37 Å at 90° (2.36 nm²) that is 27.5 Å high.", "dft": "Plane-wave PAW DFT in our DFT code, with a cutoff of 510 eV (around which the plane waves fade out), the single k-point (0.25, 0.25), Gaussian smearing of 0.02 eV and a dipole correction. Each gas is one molecule in a box, at the same cutoff. Structures were converged on r²SCAN+rVV10's own forces, to 0.03 eV/Å unless a doubt says otherwise, by our optimiser, in which a learned potential only chooses the next point. Each energy is then a single point with a search for lower electronic states, magnetic ones included. The values in HSE06-D3(BJ), rev-vdW-DF2 and RPBE are such single points on r²SCAN+rVV10's structures, and not those methods' own minima or saddles. RPBE has no dispersion term, so can put a state that dispersion binds, as it does a large adsorbed molecule, far too high.", "search": "Paths were searched with the potential PET-MAD (PET-MAD-S 1.6, learned from r²SCAN without spin), with D3(BJ) added. From 2 choices of reacting atoms it relaxed 95 poses with the bonds half made, tried to climb from 3 of them to saddles, and drove the bonds from 10 other starts, and found 9 paths, repeats included. The choices were of these sorts: GeCl₃ goes to the Si atom and Cl to the Ge atom; GeCl₃ goes to the Ge atom and Cl to the Si atom. DFT puts this surface lowest with opposed spins on its two bare atoms, but the potential knows no spin and searched on the closed shell's structure, so a radical's route could have been missed. 2 of the lowest paths were then tried in DFT. The record gives one that runs downhill from the gas if there is one, and otherwise the lowest, preferring those without side reactions. Each saddle has a negative curvature in DFT, and was followed down on both sides. A lower path, or another reaction altogether, may exist. Any barrier between the gas and the path's start wasn't searched for in DFT.", "zero_point_terms": "They are harmonic, from the vibrations of 14 atoms at and around the reacting bonds, with all the others held. Each is for r²SCAN+rVV10's own states, and needn't suit a method whose value is between others."}, "known_errors": ["This sort of step missed our check against measurements. Against 3 measured activation energies of hydrides' and HCl's sticking on Si(001) and Ge(001), with zero-point terms added and the lowest of our mechanisms for each, r²SCAN+rVV10 was off by 0.33 eV on average (98% of their mean size), and too low in each. On the same structures the error was 0.26 eV (77%) in HSE06-D3(BJ), 0.21 eV (62%) in rev-vdW-DF2, 0.19 eV (57%) in RPBE. An apparent activation energy of sticking is only a rough measure of the saddle's energy from the gas.", "In 94 random steps of this kind, a second search with two to four times the tries found a path more than 0.1 eV lower, or one with no barrier, in 6, where barriers averaged 1.0 eV. Six slower ones hadn't ended, and neither search can find a mechanism that wasn't among its routes.", "On our structures, mostly of non-metals, VASP's single points repeated 133 of r²SCAN+rVV10's barriers to 0.008 eV on average (1% of their mean size), and 159 reaction energies to 0.012 eV (1%). A finer k-mesh moved such values by under 0.01 eV on average (under 1%), and by 0.17 eV at most.", "Energies are electronic ones, extrapolated to no smearing, with no zero-point, thermal or entropy terms and no spin–orbit coupling. They hold for this slab and coverage, and the slab's size wasn't varied for this case."], "doubts": ["Some of these results are doubtful; see the notes after them."], "reacting_bonds": {"site_and_mechanism": "GeCl₃ goes to the Si atom and Cl to the Ge atom", "bonds_to_form": ["Ge159–Si11", "Cl160–Ge15"], "bonds_to_break": ["Ge159–Cl160"]}, "outcome": "One saddle was found on the path.", "values": [{"quantity": "barrier", "definition": "The energy of the saddle less that of the path's start.", "eV": {"r²SCAN+rVV10": 0.19, "HSE06-D3(BJ)": 0.23, "rev-vdW-DF2": 0.1, "RPBE": 0.42}, "agreement": "The slab's 3 methods with dispersion span 0.13 eV, or 68% of r²SCAN+rVV10's value.", "zero_point_term_to_add_eV": {"r²SCAN+rVV10": -0.01}}, {"quantity": "saddle's energy from the gas", "definition": "The energy of the saddle less that of the reactants apart. It's negative where the saddle lies below the gas's level.", "eV": {"r²SCAN+rVV10": -0.19, "HSE06-D3(BJ)": -0.32, "rev-vdW-DF2": -0.31, "RPBE": 0.64}, "agreement": "The slab's 3 methods with dispersion agree on the sign, and span 0.13 eV, or 68% of r²SCAN+rVV10's value. RPBE, without dispersion, has the opposite sign to r²SCAN+rVV10.", "zero_point_term_to_add_eV": {"r²SCAN+rVV10": 0.0}}, {"quantity": "reverse barrier", "definition": "The energy of the saddle less that of the path's end.", "eV": {"r²SCAN+rVV10": 2.63, "HSE06-D3(BJ)": 2.77, "rev-vdW-DF2": 2.51, "RPBE": 2.52}, "agreement": "The slab's 3 methods with dispersion span 0.26 eV, or 10% of r²SCAN+rVV10's value.", "zero_point_term_to_add_eV": {"r²SCAN+rVV10": -0.03}}, {"quantity": "largest rise", "definition": "Each method's own largest rise from one state to a later one, between the reactants and the products, among the states that it calculated. In r²SCAN+rVV10 it's from the path's start to the saddle.", "eV": {"r²SCAN+rVV10": 0.19, "HSE06-D3(BJ)": 0.23, "rev-vdW-DF2": 0.1, "RPBE": 0.64}, "agreement": "The slab's 3 methods with dispersion span 0.13 eV, or 68% of r²SCAN+rVV10's value.", "zero_point_term_to_add_eV": {"r²SCAN+rVV10": -0.01}}, {"quantity": "adsorption energy", "definition": "The energy of the path's start less that of the reactants apart. It's negative where the gas binds, before it reacts. Only places near the reacting sites were searched.", "eV": {"r²SCAN+rVV10": -0.38, "HSE06-D3(BJ)": -0.55, "rev-vdW-DF2": -0.41, "RPBE": 0.22}, "agreement": "The slab's 3 methods with dispersion agree on the sign, and span 0.17 eV, or 45% of r²SCAN+rVV10's value. RPBE, without dispersion, has the opposite sign to r²SCAN+rVV10.", "zero_point_term_to_add_eV": {"r²SCAN+rVV10": 0.01}}, {"quantity": "reaction energy", "definition": "The energy of the path's end less that of the reactants apart. It's negative where the step releases energy. The product is the minimum in which this path ends, and may not be the lowest.", "eV": {"r²SCAN+rVV10": -2.82, "HSE06-D3(BJ)": -3.09, "rev-vdW-DF2": -2.83, "RPBE": -1.87}, "agreement": "The slab's 3 methods with dispersion agree on the sign, and span 0.27 eV, or 10% of r²SCAN+rVV10's value. RPBE, without dispersion, has the same sign as r²SCAN+rVV10.", "zero_point_term_to_add_eV": {"r²SCAN+rVV10": 0.03}}, {"quantity": "reaction energy to the lowest product found", "definition": "The same equation's energy, to the lowest product of a separate search over sites and conformers, which a learned potential proposed and DFT relaxed. No path to that product was calculated. This case's series take this value. Its route or site, before it relaxed: GeCl₃ goes to the Ge atom and Cl to the Si atom. In it Si11 is bonded to Cl160, Si23, Si27 and Si12; Ge15 is bonded to Si27, Si31, Ge159 and Si16; Ge159 is bonded to Cl163, Cl161, Cl162 and Ge15; Cl160 is bonded to Si11.", "eV": {"r²SCAN+rVV10": -3.17, "HSE06-D3(BJ)": -3.42, "rev-vdW-DF2": -3.16, "RPBE": -2.2}, "agreement": "The slab's 3 methods with dispersion agree on the sign, and span 0.26 eV, or 8% of r²SCAN+rVV10's value. RPBE, without dispersion, has the same sign as r²SCAN+rVV10."}], "rate_constants": {"about": "log₁₀ of rates in s⁻¹ over one saddle at one site, by harmonic transition-state theory. Each takes its method's energies, and r²SCAN+rVV10's quantum vibrations of the atoms that the zero-point terms cover, with those under 50 cm⁻¹ raised to that. The spread is that of the methods with dispersion. It isn't the whole error, since tunnelling, other paths, anharmonic motion and the other atoms' entropy are left out. None is given where a barrier is too low for the theory, or from a molecule that the method binds by under 3kT. They haven't been checked against measurements, and aren't rates of growth or etching.", "tables": [{"of": "From the gas over the saddle. It's for a free site and an ideal gas at 1 Torr, and holds while adsorbed molecules mostly desorb again. None is given where they would mostly fill the site.", "rates": [{"celsius": 400, "log10_per_second": {"r²SCAN+rVV10": 2.6, "HSE06-D3(BJ)": 3.6, "rev-vdW-DF2": 3.6, "RPBE": -3.6}, "spread_in_decades": 1.0}, {"celsius": 600, "log10_per_second": {"r²SCAN+rVV10": 2.5, "HSE06-D3(BJ)": 3.3, "rev-vdW-DF2": 3.2, "RPBE": -2.3}, "spread_in_decades": 0.8}, {"celsius": 800, "log10_per_second": {"r²SCAN+rVV10": 2.5, "HSE06-D3(BJ)": 3.1, "rev-vdW-DF2": 3.1, "RPBE": -1.4}, "spread_in_decades": 0.6}, {"celsius": 1000, "log10_per_second": {"r²SCAN+rVV10": 2.5, "HSE06-D3(BJ)": 3.0, "rev-vdW-DF2": 3.0, "RPBE": -0.8}, "spread_in_decades": 0.5}]}, {"of": "From the path's start over the saddle. The molecule can desorb instead, so this doesn't rank gases by how readily they react.", "rates": [{"celsius": 400, "log10_per_second": {"r²SCAN+rVV10": 11.0, "HSE06-D3(BJ)": 10.8, "rev-vdW-DF2": 11.7, "RPBE": null}, "spread_in_decades": 0.9}, {"celsius": 600, "log10_per_second": {"r²SCAN+rVV10": 11.4, "HSE06-D3(BJ)": 11.2, "rev-vdW-DF2": 11.9, "RPBE": null}, "spread_in_decades": 0.7}, {"celsius": 800, "log10_per_second": {"r²SCAN+rVV10": 11.6, "HSE06-D3(BJ)": 11.4, "rev-vdW-DF2": 12.0, "RPBE": null}, "spread_in_decades": 0.6}, {"celsius": 1000, "log10_per_second": {"r²SCAN+rVV10": 11.7, "HSE06-D3(BJ)": 11.6, "rev-vdW-DF2": 12.1, "RPBE": null}, "spread_in_decades": 0.5}]}, {"of": "Backwards from the path's end over the saddle.", "rates": [{"celsius": 400, "log10_per_second": {"r²SCAN+rVV10": -6.8, "HSE06-D3(BJ)": -7.8, "rev-vdW-DF2": -5.8, "RPBE": -5.9}, "spread_in_decades": 2.0}, {"celsius": 600, "log10_per_second": {"r²SCAN+rVV10": -2.2, "HSE06-D3(BJ)": -3.0, "rev-vdW-DF2": -1.5, "RPBE": -1.6}, "spread_in_decades": 1.5}, {"celsius": 800, "log10_per_second": {"r²SCAN+rVV10": 0.6, "HSE06-D3(BJ)": -0.1, "rev-vdW-DF2": 1.2, "RPBE": 1.1}, "spread_in_decades": 1.3}, {"celsius": 1000, "log10_per_second": {"r²SCAN+rVV10": 2.5, "HSE06-D3(BJ)": 2.0, "rev-vdW-DF2": 3.0, "RPBE": 3.0}, "spread_in_decades": 1.0}]}]}, "notes": ["In the potential, 3 of the 9 paths that were found reached the product with no saddle.", "HSE06-D3(BJ)'s values are less sure, since the program warned of the saddle (dispersion reference change)."], "states": {"about": "All of these are r²SCAN+rVV10's, unless a key names another method. An atom's number is its place in the cell, and a bonded neighbour is any atom within about 1.3 times the sum of the covalent radii, which at a saddle can be a mere contact. Energies count from the surface before the step, with any arriving gas far away. An imaginary wavenumber is from DFT's curvature along a direction that the optimiser's model gave, so its size is a lower limit. Stiff vibrations are the harmonic ones above 1300 cm⁻¹, of the atoms around the reacting bonds alone. Bader's charges are left out where their basins were doubtful, and on a slab with covalent bonds between like atoms, where their signs can mislead. Löwdin's are on another scale, and are too positive by the electrons that their orbitals miss, as their mean shows. Atoms' moments are Hirshfeld's. A slab's gap and edges are those of the whole thin slab at its k-points, surface states and underside included, so they aren't the material's own. Those points omit Γ, so they can overstate even the slab's gap, and serve only to compare states. Where a molecule has no bound empty level, its LUMO is a state of its box. The dipole is the whole cell's, and is positive where its positive end is on top.", "in_order": [{"state": "the surface before the step", "is": "a minimum", "stiff_vibrations_per_cm": [2157, 2160], "bonded_neighbours_Å": {"Si11": "Si27 2.33, Si23 2.33, Si12 2.40", "Ge15": "Si31 2.39, Si27 2.39, Si16 2.46"}, "loewdin_charges_e": {"Si11": 0.03, "Ge15": -0.05, "mean of all atoms": 0.04}, "moments_muB": {"cell": 0.0, "Si11": 0.56, "Ge15": -0.52}, "gap_eV": {"r²SCAN+rVV10": 1.06, "HSE06-D3(BJ)": 1.41}, "band_edges_from_the_vacuum_eV": {"r²SCAN+rVV10": {"highest_filled": -5.13, "lowest_empty": -4.07}, "HSE06-D3(BJ)": {"highest_filled": -5.3, "lowest_empty": -3.88}}, "dipole_e_Å": 0.19}, {"state": "the arriving gas", "is": "a molecule of GeCl₄", "lengths_Å": {"Ge159–Cl160": 2.11}, "bonded_neighbours_Å": {"Ge159": "Cl160 2.11, Cl161 2.11, Cl162 2.11, Cl163 2.11", "Cl160": "Ge159 2.11"}, "loewdin_charges_e": {"Ge159": 1.06, "Cl160": -0.19, "mean of all atoms": 0.06}, "homo_lumo_gap_eV": {"r²SCAN+rVV10": 5.29, "HSE06-D3(BJ)": 6.33}}, {"state": "the path's start", "is": "a minimum", "energy_eV": -0.38, "lengths_Å": {"Ge159–Si11": 3.88, "Cl160–Ge15": 3.83, "Ge159–Cl160": 2.12}, "stiff_vibrations_per_cm": [2157, 2166], "bonded_neighbours_Å": {"Si11": "Si27 2.32, Si23 2.33, Si12 2.39", "Ge15": "Si27 2.39, Si31 2.40, Si16 2.46", "Ge159": "Cl163 2.12, Cl162 2.12, Cl161 2.12, Cl160 2.12", "Cl160": "Ge159 2.12"}, "loewdin_charges_e": {"Si11": 0.01, "Ge15": -0.07, "Ge159": 1.04, "Cl160": -0.18, "mean of all atoms": 0.04}, "moments_muB": {"cell": 0.0, "Si11": 0.5, "Ge15": -0.49}, "gap_eV": {"r²SCAN+rVV10": 0.95, "HSE06-D3(BJ)": 1.29}, "dipole_e_Å": 0.22}, {"state": "the saddle", "is": "a saddle", "energy_eV": -0.19, "lengths_Å": {"Ge159–Si11": 2.96, "Cl160–Ge15": 3.49, "Ge159–Cl160": 2.17}, "angles_deg": {"Cl160–Ge159–Si11": 83, "Ge159–Cl160–Ge15": 117}, "imaginary_wavenumber_per_cm": 83, "stiff_vibrations_per_cm": [2166, 2188], "bonded_neighbours_Å": {"Si11": "Si27 2.34, Si23 2.35, Si12 2.40, Ge159 2.96", "Ge15": "Si27 2.38, Si31 2.39, Si16 2.45", "Ge159": "Cl163 2.16, Cl162 2.16, Cl160 2.17, Cl161 2.18, Si11 2.96", "Cl160": "Ge159 2.17"}, "loewdin_charges_e": {"Si11": 0.06, "Ge15": -0.01, "Ge159": 0.92, "Cl160": -0.2, "mean of all atoms": 0.04}, "moments_muB": {"cell": 0.0, "Ge15": -0.47, "Si11": 0.27}, "gap_eV": {"r²SCAN+rVV10": 0.57, "HSE06-D3(BJ)": 0.83}, "dipole_e_Å": -0.31}, {"state": "the path's end", "is": "a minimum", "energy_eV": -2.82, "lengths_Å": {"Ge159–Si11": 2.4, "Cl160–Ge15": 2.18, "Ge159–Cl160": 4.58}, "stiff_vibrations_per_cm": [2174, 2180], "bonded_neighbours_Å": {"Si11": "Si27 2.35, Si23 2.36, Si12 2.41, Ge159 2.40", "Ge15": "Cl160 2.18, Si31 2.39, Si27 2.40, Si16 2.45", "Ge159": "Cl163 2.14, Cl162 2.17, Cl161 2.17, Si11 2.40", "Cl160": "Ge15 2.18"}, "loewdin_charges_e": {"Si11": 0.03, "Ge15": 0.25, "Ge159": 0.78, "Cl160": -0.26, "mean of all atoms": 0.04}, "gap_eV": {"r²SCAN+rVV10": 1.96, "HSE06-D3(BJ)": 2.42}, "dipole_e_Å": -0.4}]}, "structures": {"about": "Positions in Å of the reacting groups and the atoms that hold them, with the vacuum along +z. The slab is periodic in its plane, so two bonded atoms may be printed a cell apart. The minima and saddles are r²SCAN+rVV10's.", "the path's start": "Si11 8.44 7.67 14.88; Si12 10.83 7.69 14.97; Ge15 8.40 11.53 15.03; Si16 10.86 11.53 15.00; Si23 7.79 5.74 13.75; Si27 7.76 9.60 13.78; Si31 7.79 13.47 13.76; Ge159 7.77 7.26 18.69; Cl160 8.21 9.26 18.10; Cl161 6.06 6.56 17.65; Cl162 9.42 6.00 18.27; Cl163 7.38 7.23 20.77", "the saddle": "Si11 8.51 7.67 14.94; Si12 10.91 7.69 14.97; Ge15 8.43 11.55 14.95; Si16 10.88 11.54 14.98; Si23 7.80 5.75 13.79; Si27 7.76 9.57 13.80; Si31 7.78 13.50 13.74; Ge159 8.04 7.66 17.87; Cl160 9.06 9.57 17.76; Cl161 6.02 7.47 17.06; Cl162 9.34 5.94 17.79; Cl163 7.54 7.65 19.97", "the path's end": "Si11 8.45 7.66 14.94; Si12 10.86 7.68 14.99; Ge15 8.43 11.58 14.96; Si16 10.88 11.54 15.00; Si23 7.80 5.73 13.76; Si27 7.75 9.59 13.79; Si31 7.79 13.51 13.72; Ge159 7.68 7.17 17.16; Cl160 7.60 11.75 16.97; Cl161 5.89 5.95 17.04; Cl162 9.18 5.91 18.08; Cl163 7.22 8.66 18.61"}, "notes_on_the_results": {"doubts": ["Another proposed path, which might be lower, came to nothing in DFT. It reacted in another way first."]}, "run_times": ["relaxations with the learned potential PET-MAD and D3(BJ) (158 atoms): 27 s on 8 vCPUs (Intel Xeon).", "r²SCAN+rVV10 relaxation in our DFT code, with the learned potential PET-MAD choosing the steps, 10 runs (158 to 163 atoms): 55 to 1,012 s each on 16 vCPUs (AMD EPYC, Intel Xeon).", "r²SCAN+rVV10 single point in our DFT code, with a search for lower electronic states, 12 runs (158 to 163 atoms): 135 to 799 s each on 16 vCPUs (AMD EPYC, Intel Xeon).", "search for the step's paths with the learned potential PET-MAD and D3(BJ) (163 atoms): 3,562 s on 16 vCPUs (AMD EPYC).", "r²SCAN+rVV10 relaxation of a molecule in our DFT code, with the learned potential PET-MAD choosing the steps (5 atoms): 18 s on 8 vCPUs (AMD EPYC).", "r²SCAN+rVV10 single point of a molecule in our DFT code, with a search for lower electronic states (5 atoms): 20 s on 8 vCPUs (AMD EPYC).", "r²SCAN+rVV10 search for saddles and their ends in our DFT code, with the learned potential PET-MAD choosing the steps (163 atoms): 12,741 s on 16 vCPUs (Intel Xeon).", "rev-vdW-DF2 single point of a molecule in our DFT code, with a search for lower electronic states (5 atoms): 14 s on 8 vCPUs (AMD EPYC).", "RPBE single point of a molecule in our DFT code, with a search for lower electronic states (5 atoms): 8 s on 8 vCPUs (AMD EPYC).", "HSE06-D3(BJ) single point of a molecule in our DFT code, with a search for lower electronic states (5 atoms): 18 s on 8 vCPUs (AMD EPYC).", "rev-vdW-DF2 single point in our DFT code, with a search for lower electronic states, 2 runs (158 to 163 atoms): 198 to 228 s each on 16 vCPUs (AMD EPYC, Intel Xeon).", "RPBE single point in our DFT code, with a search for lower electronic states, 2 runs (158 to 163 atoms): 61 to 155 s each on 16 vCPUs (AMD EPYC).", "HSE06-D3(BJ) single point in our DFT code, with a search for lower electronic states, 2 runs (158 to 163 atoms): 749 to 840 s each on 16 vCPUs (AMD EPYC, Intel Xeon).", "rev-vdW-DF2 single points on 3 structures in our DFT code, with a search for lower electronic states (163 atoms): 529 s on 16 vCPUs (AMD EPYC).", "RPBE single points on 3 structures in our DFT code, with a search for lower electronic states (163 atoms): 489 s on 16 vCPUs (AMD EPYC).", "HSE06-D3(BJ) single points on 3 structures in our DFT code, with a search for lower electronic states (163 atoms): 7,282 s on 16 vCPUs (Intel Xeon).", "r²SCAN+rVV10 force constants by finite differences in our DFT code, 4 runs (158 to 163 atoms): 2,511 to 4,261 s each on 16 vCPUs (AMD EPYC, Intel Xeon).", "r²SCAN+rVV10 force constants by finite differences in our DFT code (5 atoms): 67 s on 8 vCPUs (AMD EPYC).", "search for the lowest product with the learned potential PET-MAD and D3(BJ) (163 atoms): 385 s on 16 vCPUs (AMD EPYC).", "a run of our DFT code that needed more memory (163 atoms): 1,470 s on 16 vCPUs (AMD EPYC).", "ωB97M-V single point in our DFT code, with a search for lower electronic states (163 atoms): 1,731 s on 32 vCPUs (Intel Xeon)."]}